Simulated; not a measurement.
{"formula": "Sc6CP3", "space_group": "P2_1/c", "property": "plasma frequency and Fermi velocity", "method": {"name": "r²SCAN", "program": "The DFT code and BoltzTraP2 26.3.1", "known_error": "In our tests on 28 metals, its plasma frequencies missed the measured ones by 13% in the median and were mostly too high, most of all in the magnets Fe and FeSn, at 1.7 and 2.6 times the measured."}, "notes": ["BoltzTraP2 interpolated the bands from 1200 irreducible k-points. The sums over the Fermi surface are at 300 K, without spin–orbit coupling. The plasma frequency is Drude's, unscreened. All electrons are taken to have one mean free path λ, which isn't calculated. Correlations that make electrons heavier are left out."], "structure": {"cell": {"a": 6.02, "b": 6.848, "c": 10.537, "beta": 123.26}, "sites": [["Sc", "4e", 0.0884, 0.0493, 0.2361], ["Sc", "4e", 0.2177, 0.7011, 0.0637], ["Sc", "4e", 0.3722, 0.1659, 0.0577], ["C", "2a", 0, 0, 0], ["P", "2d", 0.5, 0, 0.5], ["P", "4e", 0.3016, 0.108, 0.7547]], "relaxed_in": "r²SCAN", "starting_structure": "a calculated one from the Alexandria database"}, "values": {"plasma_frequency_eV": 1.9, "rms_fermi_velocity_1e5_m_per_s": 2.02, "resistivity_times_mean_free_path_1e-16_ohm_m2": 29.3, "lowest_plasma_frequency_eV": 1.64, "highest_plasma_frequency_eV": 2.11, "resistivity_times_mean_free_path_along_best_axis_1e-16_ohm_m2": 24.1, "resistivity_times_mean_free_path_along_worst_axis_1e-16_ohm_m2": 38.5}, "ground_state": {"method": "r²SCAN", "program": "dft", "energy_above_hull_meV_per_atom": 66, "magnetic_order": "none"}, "notes_on_the_results": {"notes": ["The plasma frequency is 2.11 eV at 5° from a, 1.92 along b and 1.64 at 5° from the normal to the ab plane, with a root mean square of 1.90. On their own k-mesh, these sums have 0.61 states per eV and atom at the Fermi level.", "The resistivity times λ is 24.1 × 10⁻¹⁶ Ω m² along a, 28.5 along b and 38.5 normal to the ab plane, with a harmonic mean of 29.3."]}, "run_times": {"this_property": ["r²SCAN single point with band energies, 7 runs (20 atoms, 120 k-points): from 11 s (bands at 63 k-points) to 76 s (bands at 1,200 k-points) on 16 vCPUs, summing to 4.0 min.", "BoltzTraP2, band interpolation and Boltzmann transport, 4 runs (20 atoms, 10 bands): from 3 s (63 irreducible k-points) to 10 s (1,200 irreducible k-points) on 4 vCPUs (AMD EPYC), summing to 22 s.", "Together these used 66 vCPU-minutes."]}}